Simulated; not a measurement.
{"molecule": "Ir(hfac)(C2H4)2", "what": "How bis(ethylene)(hexafluoroacetylacetonato)iridium ionises, takes up an electron and breaks into ions, in the gas", "formula": "C9H9F6IrO2", "ligands": {"hfac": "hexafluoroacetylacetonato", "C2H4": "ethylene"}, "about": "Each species is calculated as one molecule in vacuum, in its lowest form found. Molecules are chosen to fill series, and some have never been made.", "series": ["The ions of Ir(C2H4)2X, in the gas", "The ions of Ir(hfac)(C2H4)ₙ, in the gas", "Ions by the loss of X from Ir(C2H4)2X, in the gas", "Ions by the loss of hfac from Ir(hfac)(C2H4)ₙ, in the gas", "Ions by the loss of C2H4 from Ir(C2H4)2X, in the gas"], "method": {"program": "PySCF 2.15.1, with density fitting. Our own code converges most of its orbitals, by direct minimisation, moves the atoms, and does some of its sums in a faster order.", "structures": "Relaxed in ωB97X-D3(BJ) and def2-TZVP (def2-SVP on C and H past 12 atoms), with core potentials beyond Kr, and with diffuse s and p functions for an anion. Differences of its forces gave the harmonic vibrations. Hirshfeld's charges and spins rest on spherical, spin-restricted Hartree–Fock atoms in their ground configurations, with fractional fillings.", "search": "A neutral's shapes, conformers and spins were searched with the learned potential OrbMol-v2, and then with DFT. Each ion was relaxed in its likely spins, first in def2-SVP, from the neutral's structure, from forms that the potential proposed and, with up to 8 atoms, from stretched and bent ones. It's the lowest form that any start reached, even if its bonds changed. Other isomers weren't searched for, and may lie lower.", "energies": "Differences of single points on those structures, with all electrons and scalar relativity (X2C), in x2c-TZVPPall with diffuse s, p and d functions (on H, x2c-TZVPall with a diffuse s). Each electronic state is the lowest found in ωB97X-D3(BJ), and the other methods start from it. Open shells are unrestricted, and so is a singlet where that was found to lower it. The main method is ωB97M-V, whose VV10 term is added after convergence, and B2GP-PLYP is a double hybrid. Each species has the spin that is lowest in ωB97M-V, unless all three other functionals put another lower. PBE0, and r²SCAN more so, tend to spread a hole or an extra electron too widely, which makes such ions too stable. An anion counts only if it holds its electron, in ωB97M-V and at its own structure, since the energy of one that doesn't depends on the basis.", "shared_terms": "Every method's value includes the same spin–orbit shift, from two-component X2C with Boettger's screening, in a split-valence basis, with 30% exact and 70% non-collinear Slater exchange, whose spin part is scaled where a transition metal's spin would otherwise change. In tests that scaling itself lowered a state by up to 0.14 eV (2% of an ionisation energy), and which states had it isn't recorded. The shift can also miss much of a degenerate level's lowering, which matters most in small radicals of heavy metals. Adiabatic values and thresholds are for 0 K, with the same unscaled zero-point energies. Vertical ones have none. An affinity is positive where the anion lies below the neutral.", "neutrals_whose_search_was_refined_in_PBE0-D3(BJ)_in_dft": ["Ir(hfac)(C2H4)2", "Ir(C2H4)2", "hfac", "Ir(hfac)(C2H4)", "C2H4"]}, "checks_against_measurements": ["On 24 measured vertical ionisation energies of transition metals' compounds (d⁰ and d¹⁰ halides and oxides, metallocenes and two carbonyls), ωB97M-V is off by a mean of 0.22 eV (2.3%), which passes the limit of 5% that was set beforehand, as do its trends. It had no case like this one, so this counts as unchecked.", "On 23 measured adiabatic ionisation energies of transition metals' compounds (small oxides, carbonyls, Cp compounds and three monofluorides), ωB97M-V is off by a mean of 0.22 eV (2.9%), which passes the limit of 5% that was set beforehand, as do its trends. It had no case like this one, so this counts as unchecked.", "On 36 measured adiabatic electron affinities of transition metals' compounds (mostly oxides and carbonyls, with only two halides), ωB97M-V is off by a mean of 0.20 eV (9.8%), which passes the limit of 12% that was set beforehand, as do its trends. It had no case like this one, so this counts as unchecked.", "On 14 measured vertical detachment energies (two thirds of them of metal halides' closed-shell anions), ωB97M-V is off by a mean of 0.13 eV (2.7%), but that is too few to judge. It gave no value for 1 more. Its mean signed error is -2.0%, and its largest is 0.22 eV. Its differences between related molecules are 17% off, and 5 of the 5 that are clearly not zero have the right sign. The other methods' mean errors are PBE0-D3(BJ) 11.1% on 14, r²SCAN-D4 15.0% on 14, B2GP-PLYP-D3(BJ) 5.4% on 14, CCSD(T) 1.2% on 14.", "On 16 measured thresholds of dissociative ionisation (of halomethanes, three hydrides and three carbonyls), ωB97M-V is off by a mean of 0.25 eV (2.1%), which passes the limit of 3% that was set beforehand, as do its trends. It had no case like this one, so this counts as unchecked.", "Vertical affinities and the other thresholds have no check of their own."], "check_of_the_search": "120 of these molecules, of up to 25 atoms, were drawn at random and calculated again from other starts, with twice the search. Of 63 main-group ones, 59 kept their ionisation energies and adiabatic affinity within 0.05 eV (about 0.5% of an ionisation energy), and in 1 a value changed by over 0.2 eV or only one search found the ion. Of 57 with a transition metal, 54 kept their ionisation energies and adiabatic affinity within 0.05 eV (about 0.5% of an ionisation energy), and in none a value changed by over 0.2 eV or only one search found the ion.", "check_in_a_second_code": "Psi4 1.11 repeated ωB97M-V's single points for 56 small molecules drawn at random, from its own first guess and with no search for the electronic state. Of 99 adiabatic ionisation energies and affinities, 88 agree within 0.02 eV (about 0.2% of an ionisation energy, or 1% of an affinity), and 9 differ by over 0.1 eV. In 8 of those Psi4's total energies are the higher, as they would be if it stopped in a higher state. The median difference is 0.3 meV. ", "doubts": ["Some of these results are doubtful; see the notes after them."], "ionisation": {"vertical_ionisation_energy": {"eV": {"ωB97M-V": 7.87, "PBE0-D3(BJ)": 7.83, "r²SCAN-D4": 7.79, "B2GP-PLYP-D3(BJ)": 8.12}, "agreement": "They agree on its sign, and span 0.33 eV (4% of ωB97M-V's).", "of_which_eV": {"spin–orbit": -0.08}}, "adiabatic_ionisation_energy": {"eV": {"ωB97M-V": 7.65, "PBE0-D3(BJ)": 7.66, "r²SCAN-D4": 7.65, "B2GP-PLYP-D3(BJ)": 7.94}, "agreement": "They agree on its sign, and span 0.29 eV (4% of ωB97M-V's).", "of_which_eV": {"zero-point": 0.01, "spin–orbit": -0.11}}, "the_ion's_relaxation_from_the_neutral's_structure_in_ωB97M-V_eV": -0.19, "the_orbital_that_is_emptied_in_ωB97M-V": {"percent_on": {"Ir 5d": 84, "Ir 6s": 7}, "rms_radius_Å": 1.3, "without_that_electron_it_is_a": "doublet"}}, "attachment": {"vertical_electron_affinity": {"eV": {"ωB97M-V": 1.37, "PBE0-D3(BJ)": 1.47, "r²SCAN-D4": 1.47, "B2GP-PLYP-D3(BJ)": 1.29}, "agreement": "They agree on its sign, and span 0.18 eV (13% of ωB97M-V's).", "of_which_eV": {"spin–orbit": 0.01}}, "adiabatic_electron_affinity": {"eV": {"ωB97M-V": 1.84, "PBE0-D3(BJ)": 1.91, "r²SCAN-D4": 1.98, "B2GP-PLYP-D3(BJ)": 1.76}, "agreement": "They agree on its sign, and span 0.22 eV (12% of ωB97M-V's).", "of_which_eV": {"zero-point": 0.1, "spin–orbit": 0.01}}, "anion's_vertical_detachment_energy": {"eV": {"ωB97M-V": 2.17, "PBE0-D3(BJ)": 2.22, "r²SCAN-D4": 2.18, "B2GP-PLYP-D3(BJ)": 2.02}, "agreement": "They agree on its sign, and span 0.20 eV (9% of ωB97M-V's).", "of_which_eV": {"spin–orbit": 0.01}}, "the_ion's_relaxation_from_the_neutral's_structure_in_ωB97M-V_eV": -0.37, "the_extra_electron's_orbital_in_the_relaxed_anion_in_ωB97M-V": {"percent_on": {"C 2p": 61, "O 2p": 29, "F 2p": 4, "beyond the free atoms' filled and partly filled shells": 4}, "rms_radius_Å": 2.0, "without_that_electron_it_is_a": "singlet"}}, "breaking": {"a_threshold_is": "The least energy that an electron has to bring, for two parts at rest in their lowest forms. An ion can appear later than that, since no barrier or rate of breaking is calculated, and attachment happens only at the molecule's resonances, which aren't calculated either. A negative threshold means that the step gives out energy. To break a bond into neutrals or an ion pair, an electron usually has to excite the molecule first, which can take several eV more than the energy given. Only the breaks that are listed were calculated, and another, such as one within a ligand or the loss of H2 or HX, may need less.", "breaks": [{"parts": [{"species": "Ir(C2H4)2", "name": "bis(ethylene)iridium", "spins": {"Ir(C2H4)2": "doublet", "Ir(C2H4)2⁺": "singlet", "Ir(C2H4)2⁻": "singlet"}, "in_ωB97M-V_eV": {"adiabatic ionisation energy": 7.59, "adiabatic electron affinity": 0.68}}, {"species": "hfac", "name": "the neutral radical of the hexafluoroacetylacetonato ligand", "spins": {"hfac": "doublet", "hfac⁺": "singlet", "hfac⁻": "singlet"}, "in_ωB97M-V_eV": {"adiabatic ionisation energy, to hfac⁺ (rearranged)": 9.98, "adiabatic electron affinity": 4.0}, "notes": ["hfac⁺ has 1 new C–O contact at a bonding distance (1.57 Å).", "In the search's def2-SVP, the lowest form with the neutral's bonds is a triplet 0.9 eV higher, which may not be a minimum.", "In ωB97M-V the form found of hfac⁺ lies 0.07 eV above CF3C(O)CHCO and CF3⁺, so it's at best metastable, and a loose complex of those would be lower."]}], "thresholds": [{"bond dissociation energy at 0 K": "Ir(hfac)(C2H4)2 → Ir(C2H4)2 + hfac", "eV": {"ωB97M-V": 4.0, "PBE0-D3(BJ)": 4.05, "r²SCAN-D4": 4.14, "B2GP-PLYP-D3(BJ)": 4.4}, "agreement": "They agree on its sign, and span 0.40 eV (10% of ωB97M-V's).", "of_which_eV": {"zero-point": -0.21, "spin–orbit": -0.23}}, {"dissociative ionisation": "e⁻ + Ir(hfac)(C2H4)2 → Ir(C2H4)2⁺ + hfac + 2 e⁻", "eV": {"ωB97M-V": 11.59, "PBE0-D3(BJ)": 11.49, "r²SCAN-D4": 11.6, "B2GP-PLYP-D3(BJ)": 11.82}, "agreement": "They agree on its sign, and span 0.33 eV (3% of ωB97M-V's).", "of_which_eV": {"zero-point": -0.15, "spin–orbit": 0.02}, "dissociation_energy_of_Ir(hfac)(C2H4)2⁺_into_these_in_ωB97M-V_eV": 3.94}, {"dissociative ionisation": "e⁻ + Ir(hfac)(C2H4)2 → Ir(C2H4)2 + hfac⁺ (rearranged) + 2 e⁻", "eV": {"ωB97M-V": 13.98, "PBE0-D3(BJ)": 14.09, "r²SCAN-D4": 14.21, "B2GP-PLYP-D3(BJ)": 14.36}, "agreement": "They agree on its sign, and span 0.38 eV (3% of ωB97M-V's).", "of_which_eV": {"zero-point": -0.18, "spin–orbit": -0.23}, "dissociation_energy_of_Ir(hfac)(C2H4)2⁺_into_these_in_ωB97M-V_eV": 6.34}, {"dissociative attachment": "e⁻ + Ir(hfac)(C2H4)2 → Ir(C2H4)2⁻ + hfac", "eV": {"ωB97M-V": 3.32, "PBE0-D3(BJ)": 3.26, "r²SCAN-D4": 3.32, "B2GP-PLYP-D3(BJ)": 3.46}, "agreement": "They agree on its sign, and span 0.20 eV (6% of ωB97M-V's).", "of_which_eV": {"zero-point": -0.29, "spin–orbit": 0.05}, "dissociation_energy_of_Ir(hfac)(C2H4)2⁻_into_these_in_ωB97M-V_eV": 5.16}, {"dissociative attachment": "e⁻ + Ir(hfac)(C2H4)2 → Ir(C2H4)2 + hfac⁻", "eV": {"ωB97M-V": 0.0, "PBE0-D3(BJ)": 0.06, "r²SCAN-D4": 0.12, "B2GP-PLYP-D3(BJ)": 0.23}, "agreement": "They leave its sign open, as one is within 0.05 eV of zero, and span 0.23 eV.", "of_which_eV": {"zero-point": -0.2, "spin–orbit": -0.23}, "dissociation_energy_of_Ir(hfac)(C2H4)2⁻_into_these_in_ωB97M-V_eV": 1.84}, {"ion pair": "e⁻ + Ir(hfac)(C2H4)2 → Ir(C2H4)2⁺ + hfac⁻ + e⁻", "eV": {"ωB97M-V": 7.59, "PBE0-D3(BJ)": 7.5, "r²SCAN-D4": 7.58, "B2GP-PLYP-D3(BJ)": 7.65}, "agreement": "They agree on its sign, and span 0.15 eV (2% of ωB97M-V's).", "of_which_eV": {"zero-point": -0.14, "spin–orbit": 0.02}}]}, {"parts": [{"species": "Ir(hfac)(C2H4)", "name": "(ethylene)(hexafluoroacetylacetonato)iridium", "spins": {"Ir(hfac)(C2H4)": "singlet", "Ir(hfac)(C2H4)⁺": "doublet", "Ir(hfac)(C2H4)⁻": "doublet"}, "in_ωB97M-V_eV": {"adiabatic ionisation energy": 7.66, "adiabatic electron affinity": 1.93}}, {"species": "C2H4", "name": "ethylene", "spins": {"C2H4": "singlet", "C2H4⁺": "doublet"}, "in_ωB97M-V_eV": {"adiabatic ionisation energy": 10.23}, "notes": ["No form of C2H4⁻ was found that holds its electron and lies less than 1 eV above C2H4, in ωB97X-D3(BJ) and without zero-point energy."]}], "thresholds": [{"bond dissociation energy at 0 K": "Ir(hfac)(C2H4)2 → Ir(hfac)(C2H4) + C2H4", "eV": {"ωB97M-V": 2.32, "PBE0-D3(BJ)": 2.44, "r²SCAN-D4": 2.47, "B2GP-PLYP-D3(BJ)": 2.58}, "agreement": "They agree on its sign, and span 0.26 eV (11% of ωB97M-V's).", "of_which_eV": {"zero-point": -0.14, "spin–orbit": -0.1}}, {"dissociative ionisation": "e⁻ + Ir(hfac)(C2H4)2 → Ir(hfac)(C2H4)⁺ + C2H4 + 2 e⁻", "eV": {"ωB97M-V": 9.98, "PBE0-D3(BJ)": 10.12, "r²SCAN-D4": 10.18, "B2GP-PLYP-D3(BJ)": 10.46}, "agreement": "They agree on its sign, and span 0.48 eV (5% of ωB97M-V's).", "of_which_eV": {"zero-point": -0.12, "spin–orbit": -0.28}, "dissociation_energy_of_Ir(hfac)(C2H4)2⁺_into_these_in_ωB97M-V_eV": 2.33}, {"dissociative ionisation": "e⁻ + Ir(hfac)(C2H4)2 → Ir(hfac)(C2H4) + C2H4⁺ + 2 e⁻", "eV": {"ωB97M-V": 12.55, "PBE0-D3(BJ)": 12.65, "r²SCAN-D4": 12.64, "B2GP-PLYP-D3(BJ)": 12.85}, "agreement": "They agree on its sign, and span 0.30 eV (2% of ωB97M-V's).", "of_which_eV": {"zero-point": -0.2, "spin–orbit": -0.1}, "dissociation_energy_of_Ir(hfac)(C2H4)2⁺_into_these_in_ωB97M-V_eV": 4.9}, {"dissociative attachment": "e⁻ + Ir(hfac)(C2H4)2 → Ir(hfac)(C2H4)⁻ + C2H4", "eV": {"ωB97M-V": 0.39, "PBE0-D3(BJ)": 0.4, "r²SCAN-D4": 0.28, "B2GP-PLYP-D3(BJ)": 0.46}, "agreement": "They agree on its sign, and span 0.18 eV (46% of ωB97M-V's).", "of_which_eV": {"zero-point": -0.23, "spin–orbit": -0.05}, "dissociation_energy_of_Ir(hfac)(C2H4)2⁻_into_these_in_ωB97M-V_eV": 2.23}, {"ion pair": "e⁻ + Ir(hfac)(C2H4)2 → Ir(hfac)(C2H4)⁻ + C2H4⁺ + e⁻", "eV": {"ωB97M-V": 10.62, "PBE0-D3(BJ)": 10.61, "r²SCAN-D4": 10.45, "B2GP-PLYP-D3(BJ)": 10.74}, "agreement": "They agree on its sign, and span 0.29 eV (3% of ωB97M-V's).", "of_which_eV": {"zero-point": -0.29, "spin–orbit": -0.05}}]}], "notes": ["In ωB97M-V the lowest dissociative ionisation here is e⁻ + Ir(hfac)(C2H4)2 → Ir(hfac)(C2H4)⁺ + C2H4 + 2 e⁻, at 9.98 eV. It's the lowest in the other methods too.", "In ωB97M-V the lowest dissociative attachment here is e⁻ + Ir(hfac)(C2H4)2 → Ir(C2H4)2 + hfac⁻, at -0.00 eV. It's the lowest in the other methods too."]}, "structures": [{"species": "Ir(hfac)(C2H4)2", "spin": "singlet", "in_ωB97X-D3(BJ)": {"parts": [{"part": "Ir", "count": 1, "Hirshfeld_charge_e": 0.22}, {"part": "hfac", "count": 1, "distances_Å": {"Ir–O": [2.071, 2.072]}, "Hirshfeld_charge_e": -0.2}, {"part": "C2H4", "count": 2, "distances_Å": {"Ir–C": [2.094, 2.095]}, "Hirshfeld_charge_e": -0.01}], "angles_degrees": {"C2H4–Ir–C2H4": [97], "C2H4–Ir–O": [87, 177], "O–Ir–O": [90]}, "zero_point_energy_eV": 4.886, "atoms_Å": "Ir 0.000 0.000 0.000; F -3.911 1.753 3.247; C -2.996 2.125 2.338; F -2.179 3.018 2.915; F -3.639 2.733 1.330; C -2.174 0.933 1.797; O -1.315 1.290 0.947; C -2.454 -0.351 2.280; C -1.768 -1.497 1.862; C -2.173 -2.863 2.460; F -3.152 -2.757 3.372; F -2.602 -3.679 1.485; F -1.116 -3.437 3.053; O -0.827 -1.597 1.029; H -3.243 -0.463 3.019; C 1.175 1.686 -0.407; C 0.241 1.491 -1.451; H 0.982 2.446 0.359; H 2.234 1.462 -0.566; H -0.669 2.102 -1.486; H 0.571 1.115 -2.424; C 1.676 -1.215 -0.314; C 0.744 -1.411 -1.358; H 1.741 -1.947 0.501; H 2.601 -0.658 -0.495; H 0.093 -2.293 -1.346; H 0.940 -1.007 -2.356"}}, {"species": "Ir(hfac)(C2H4)2⁺", "spin": "doublet", "⟨S²⟩_in_ωB97M-V": 0.75, "spins_relaxed": ["doublet", "quartet"], "starts_relaxed": {"by the learned potential": 34, "by DFT": 4}, "in_ωB97X-D3(BJ)": {"parts": [{"part": "Ir", "count": 1, "Hirshfeld_charge_e": 0.5, "Hirshfeld_spin": 0.93}, {"part": "hfac", "count": 1, "distances_Å": {"Ir–O": [2.017, 2.018]}, "Hirshfeld_charge_e": 0.02, "Hirshfeld_spin": 0.04}, {"part": "C2H4", "count": 2, "distances_Å": {"Ir–C": [2.157, 2.157]}, "Hirshfeld_charge_e": 0.24, "Hirshfeld_spin": 0.02}], "angles_degrees": {"C2H4–Ir–C2H4": [98], "C2H4–Ir–O": [86, 176], "O–Ir–O": [90]}, "zero_point_energy_eV": 4.893, "atoms_Å": "Ir 0.000 0.000 0.000; F 4.344 1.285 -1.228; C 3.415 2.229 -1.410; F 3.689 2.898 -2.530; F 3.448 3.076 -0.378; C 2.023 1.556 -1.473; O 1.721 0.983 -0.376; C 1.270 1.616 -2.645; C 0.014 1.021 -2.765; C -0.757 1.104 -4.105; F -0.946 -0.134 -4.572; F -0.089 1.813 -5.013; F -1.945 1.675 -3.893; O -0.634 0.373 -1.879; H 1.680 2.146 -3.502; C -1.498 -1.551 0.041; C -2.076 -0.352 0.469; H -1.246 -2.338 0.758; H -1.619 -1.870 -1.001; H -2.285 -0.177 1.528; H -2.644 0.260 -0.242; C 1.059 -0.911 1.644; C 0.473 0.278 2.086; H 0.630 -1.881 1.912; H 2.113 -0.917 1.344; H -0.426 0.262 2.710; H 1.073 1.194 2.131"}}, {"species": "Ir(hfac)(C2H4)2⁻", "spin": "doublet", "⟨S²⟩_in_ωB97M-V": 0.78, "starts_relaxed": {"by the learned potential": 30, "by DFT": 3}, "in_ωB97X-D3(BJ)": {"parts": [{"part": "Ir", "count": 1, "Hirshfeld_charge_e": 0.27, "Hirshfeld_spin": 0.0}, {"part": "hfac", "count": 1, "distances_Å": {"Ir–O": [2.033, 2.034]}, "Hirshfeld_charge_e": -0.95, "Hirshfeld_spin": 0.98}, {"part": "C2H4", "count": 2, "distances_Å": {"Ir–C": [2.084, 2.085]}, "Hirshfeld_charge_e": -0.16, "Hirshfeld_spin": 0.01}], "angles_degrees": {"C2H4–Ir–C2H4": [97], "C2H4–Ir–O": [85, 178], "O–Ir–O": [93]}, "zero_point_energy_eV": 4.788, "atoms_Å": "Ir 0.000 0.000 0.000; F -3.919 1.780 3.211; C -2.979 2.116 2.292; F -2.198 3.065 2.881; F -3.641 2.769 1.296; C -2.186 0.943 1.788; O -1.278 1.303 0.896; C -2.452 -0.342 2.261; C -1.777 -1.497 1.863; C -2.161 -2.834 2.434; F -3.164 -2.763 3.345; F -2.579 -3.713 1.481; F -1.124 -3.455 3.061; O -0.785 -1.593 0.992; H -3.246 -0.453 2.998; C 1.167 1.681 -0.398; C 0.231 1.479 -1.450; H 0.966 2.449 0.359; H 2.232 1.477 -0.564; H -0.676 2.095 -1.486; H 0.572 1.118 -2.428; C 1.672 -1.210 -0.291; C 0.738 -1.411 -1.345; H 1.731 -1.946 0.520; H 2.607 -0.669 -0.481; H 0.095 -2.299 -1.330; H 0.952 -1.024 -2.349"}}], "notes_on_the_results": {"doubts": ["The triplet of Ir(C2H4)2⁺ lies too close to its singlet to be sure of its spin."]}, "run_times": ["ωB97X-D3(BJ) relaxations of a neutral species, with its vibrations, and its single points in four functionals and with spin–orbit coupling, and its ions at that structure, its Hartree–Fock orbitals and its dipole in small fields, in PySCF (27 atoms): 2,753 s on 32 vCPUs (AMD EPYC).", "search over the ions' shapes, conformers and spins, with the learned potential OrbMol-v2, 5 runs (6 to 27 atoms): 25 to 192 s each on 4 vCPUs (AMD EPYC).", "ωB97X-D3(BJ) relaxations of a cation, with its vibrations, and its single points in four functionals and with spin–orbit coupling, in PySCF (27 atoms): 5,055 s on 32 vCPUs (AMD EPYC).", "ωB97X-D3(BJ) relaxations of an anion, with its vibrations, and its single points in four functionals and with spin–orbit coupling, in PySCF (27 atoms): 3,780 s on 32 vCPUs (Intel Xeon).", "ωB97X-D3(BJ) relaxations of a neutral species, with its vibrations, and its single points in four functionals and with spin–orbit coupling, and its ions at that structure, its Hartree–Fock orbitals and its dipole in small fields, in PySCF (13 atoms): 612 s on 8 vCPUs (AMD EPYC).", "ωB97X-D3(BJ) relaxations of a cation, with its vibrations, and its single points in four functionals and with spin–orbit coupling, in PySCF (13 atoms): 544 s on 8 vCPUs (AMD EPYC).", "ωB97X-D3(BJ) relaxations of an anion, with its vibrations, and its single points in four functionals and with spin–orbit coupling, in PySCF (13 atoms): 768 s on 8 vCPUs (AMD EPYC).", "ωB97X-D3(BJ) relaxations of a neutral species, with its vibrations, and its single points in four functionals and with spin–orbit coupling, and its ions at that structure, its Hartree–Fock orbitals and its dipole in small fields, in PySCF, 2 runs (14 to 21 atoms): 1,378 to 5,052 s each on 16 vCPUs (AMD EPYC).", "ωB97X-D3(BJ) relaxations of a cation, with its vibrations, and its single points in four functionals and with spin–orbit coupling, in PySCF, 2 runs (14 to 21 atoms): 1,197 to 4,050 s each on 16 vCPUs (AMD EPYC).", "ωB97X-D3(BJ) relaxations of an anion, with its vibrations, and its single points in four functionals and with spin–orbit coupling, in PySCF, 2 runs (14 to 21 atoms): 806 to 5,846 s each on 16 vCPUs (AMD EPYC).", "ωB97X-D3(BJ) relaxations of a neutral species, with its vibrations, and its single points in four functionals and with spin–orbit coupling, and its ions at that structure, its Hartree–Fock orbitals and its dipole in small fields, in PySCF (6 atoms): 58 s on 4 vCPUs (AMD EPYC).", "ωB97X-D3(BJ) relaxations of a cation, with its vibrations, and its single points in four functionals and with spin–orbit coupling, in PySCF (6 atoms): 63 s on 4 vCPUs (AMD EPYC).", "ωB97X-D3(BJ) relaxations of an anion, in PySCF (6 atoms): 246 s on 4 vCPUs (Intel Xeon)."]}